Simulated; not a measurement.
{"formula": "BiSc3Te2", "space_group": "I4/mmm", "property": "band gap", "method": {"name": "HSE06, without phonons or spin–orbit coupling", "program": "dft", "known_error": "In our tests HSE06 closed several narrow gaps, of up to 0.3 eV, and an optical one of 0.75 eV. A zero can also be false where the real crystal has a lower symmetry."}, "notes": ["The calculation keeps the crystal's symmetry, so it could miss a gap that needs orbitals or charges to order, or atoms to pair."], "structure": {"cell": {"a": 4.175, "c": 17.689}, "sites": [["Bi", "2a", 0, 0, 0], ["Sc", "2b", 0, 0, 0.5], ["Sc", "4e", 0, 0, 0.1669], ["Te", "4e", 0, 0, 0.3329]], "relaxed_in": "r²SCAN+rVV10", "starting_structure": "a calculated one from the Alexandria database"}, "values": {"band_gap_eV": 0.0, "band_gap_with_spin_orbit_eV": null}, "ground_state": {"method": "r²SCAN+rVV10", "program": "dft", "energy_above_hull_meV_per_atom": 52, "band_gap_eV": 0.0, "band_gap_with_spin_orbit_eV": 0.0, "magnetic_order": "none"}, "notes_on_the_results": {"notes": ["HSE06 with spin–orbit coupling wasn't run, since so plain a metal would have no gap with it either."]}, "run_times": {"this_property": ["HSE06 single point with band energies (6 atoms, 147 k-points, bands at 6 k-points): 20 s on 16 vCPUs (AMD EPYC)."]}}